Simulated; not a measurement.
{"formula": "K3OCl", "space_group": "Pnma", "property": "effective masses", "method": {"name": "r²SCAN+rVV10 without spin–orbit coupling or phonons, as the bare bands' conductivity masses, averaged over each edge's carriers at 300 K", "program": "The DFT code and BoltzTraP2 26.3.1", "known_error": "In our tests against HSE06 with spin–orbit coupling, r²SCAN's mean masses were 8% off for the electrons of 12 semiconductors and 13% off for the holes of nine, which were mostly too light."}, "notes": ["A carrier's mass is the harmonic mean over directions.", "The distance to the next band is the least at one k-point, among the states within 0.1 eV of the edge.", "The remaining notes are on the crystal's structure and ground state.", "The gap in r²SCAN+rVV10 is typically 20 to 30% too narrow, by our tests."], "caution": "The crystal's structure or ground state is in some doubt; see the notes after the results.", "structure": {"cell": {"a": 7.265, "b": 10.146, "c": 7.09}, "sites": [["K", "4c", 0.022, 0.25, 0.0721], ["K", "8d", 0.2082, 0.0383, 0.7069], ["O", "4a", 0, 0, 0], ["Cl", "4c", 0.4532, 0.25, 0.9876]], "relaxed_in": "r²SCAN+rVV10", "starting_structure": "a calculated one from the Materials Project"}, "values": {"electron_mass_mₑ": 0.44, "electron_masses_by_direction_mₑ": {"along a": 0.43, "along b": 0.45, "along c": 0.45}, "electron_density_of_states_mass_mₑ": 0.44, "effective_density_of_conduction_states_at_300_K_per_cm3": 7.2e+18, "conduction_bottom_at": "Γ", "distance_to_the_next_conduction_band_eV": 1.32, "hole_mass_mₑ": 2.6, "hole_masses_by_direction_mₑ": {"along b": 1.6, "along a": 3.5, "along c": 3.8}, "hole_density_of_states_mass_mₑ": 6.3, "effective_density_of_valence_states_at_300_K_per_cm3": 3.9e+20, "valence_top_at": "Γ", "distance_to_the_next_valence_band_eV": 0.0}, "ground_state": {"method": "r²SCAN+rVV10", "program": "dft", "energy_above_hull_meV_per_atom": 23, "magnetic_order": "none"}, "notes_on_the_results": {"notes": ["The remaining notes are on the crystal's structure and ground state.", "Only estimates put some other structures of this formula higher, so one may still be lower. They rest on stored DFT results in the DFT code's r²SCAN, shifted by a fit to the scale of the DFT code's r²SCAN+rVV10. Only the shift depends on structures that a learned potential relaxed."]}, "run_times": {"this_property": ["r²SCAN+rVV10 single point with band energies, 6 runs (20 atoms, 24 k-points): from 11 s (bands at 26 k-points) to 29 s (bands at 320 k-points) on 16 vCPUs (AMD EPYC), summing to 2.1 min.", "BoltzTraP2, band interpolation and Boltzmann transport (20 atoms, 13 bands, 476 irreducible k-points): 12 s on 4 vCPUs (AMD EPYC).", "Together these used 35 vCPU-minutes."]}}